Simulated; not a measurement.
{"formula": "TmAgSe2", "space_group": "P2_12_12_1", "property": "point defect", "of": {"defect": "As on Se's site", "site": ["Se", "4a", 0.2271, 0.585, 0.7258]}, "method": {"name": "HSE06 supercell at one k-point, with the atoms held where r²SCAN left them after a search in PBEsol, and corrected for its size", "program": "VASP 6.6.1, with our DFT code for the band gap and the permittivities, and pydefect 0.10.1 for the correction"}, "notes": ["Each charge's spin was chosen at a k-point that splits degenerate levels, and in PBEsol unless another came close there, so a higher one may be the true one. Only the nearest neighbours are listed, so longer bonds may be left out.", "The remaining notes are on the crystal's structure and ground state.", "Tm is calculated as trivalent, with its 4f electrons held in the core, so their moment and levels are left out. Its PAW file is pslibrary's, regenerated with an added f projector that was set by agreement with VASP.", "Tm's empty 4f level may really lie below the conduction band, and narrow the gap.", "r²SCAN puts Cu's and Ag's filled d levels too high, so such a compound's gap is typically 0.6 to 1.1 eV too narrow, and can close."], "caution": "Some of these results are doubtful; see the notes after them.", "values": {"host_band_gap_eV": 2.05, "stable_charges": null, "transition_levels": [{"charges": "+1/-1", "above_valence_band_eV": null, "below_conduction_band_eV": null}]}, "structure": {"cell": {"a": 4.169, "b": 6.803, "c": 13.614}, "sites": [["Ag", "4a", 0.0122, 0.208, 0.3761], ["Tm", "4a", 0.2275, 0.7098, 0.3715], ["Se", "4a", 0.2271, 0.585, 0.7258], ["Se", "4a", 0.2324, 0.9846, 0.5276]], "relaxed_in": "r²SCAN", "starting_structure": "a calculated one from the Materials Project"}, "ground_state": {"method": "r²SCAN", "program": "our DFT code", "energy_above_hull_meV_per_atom": 5, "magnetic_order_without_4f_moments": "none"}, "notes_on_the_results": {"notes": ["Charges from +3 to −1 were calculated, in a supercell of 64 atoms whose images lie 10.8 Å apart. There, at one mean-value k-point, away from Γ, VASP relaxed 18 defect structures with PBEsol, and then, with r²SCAN, the best at each charge that the defect held. A relaxation stops, often at its first step in the second functional, once it is predicted to gain under 4 meV more in the first or 8 meV in the second, and that gain is counted. One that runs out of steps may have up to 50 meV left. The size correction (after Kumagai and Oba) uses a static permittivity of 14.7 to 17.6 by axis. Of two sites it is on the one that is lowest at a charge of −1, by 0.06 eV in PBEsol. Its other charges were started only there, and on another site its levels may differ.", "VASP then ran HSE06 on three of the defect's structures and on the perfect cell, with the atoms held. Those are the states that were stable in r²SCAN or might become so, and the hybrid hasn't tested any other charge. The valence-band top is the perfect cell's highest level, moved by r²SCAN's step from its k-point to the true top, and the gap of 2.1 eV is HSE06's by our DFT code. The 4f electrons of Tm are held in the core, so any band edge, level or trapping that they would bring is left out.", "The study in r²SCAN has these doubts. At a charge of +1, but for the move of the valence-band top to HSE06's, holes are bound hardly more deeply than in the perfect crystal, if at all, and may lie on the host. So that charge isn't counted. Whether a charge more positive than 0 is stable isn't known, since that turns on an energy that this method can't give. The hybrid ran only on its structures, so a level beside a charge of +1 isn't settled here either.", "As the Fermi level rises through the gap, the defect's charge seems to go from +1 to −1. (+1/−1) isn't settled: at a charge of 0, the search for a trapped hole found only one that has at most a quarter of its orbital on any one atom, and whose depth this method can't give. Such a carrier can still be a small polaron that one atom shares with its neighbours. By r²SCAN or r²SCAN+rVV10, with the self-interaction taken out, most that we examined had over two thirds of their orbital on seven atoms. Whatever that state's energy, the charges +1 and −1 cross 0.15 eV above the valence-band top and 1.90 eV below the conduction-band bottom, so the acceptor level is at least that deep. The charge of +1 may not be stable at all, since the state at a charge of 0 may lie lower.", "Counting from the valence-band top, the study from r²SCAN's energies, in the same gap, has (+1/−1) unsettled at 0.25 eV. Not all of that study's levels are settled.", "At a charge of −1, it has 2 Ag at 2.60 Å and 3 Tm at 2.74 to 2.82 Å, where Se had 2 Ag at 2.71 Å and 3 Tm at 2.83 Å. At a charge of +1, with two unpaired electrons, it has 2 Ag at 2.60 Å and 3 Tm at 2.85 to 2.98 Å, where Se had 2 Ag at 2.71 Å and 3 Tm at 2.83 Å.", "The remaining notes are on the crystal's structure and ground state.", "The crystal lies 5 meV per atom above another structure of this formula, one built by analogy with a form of TmAgTe₂, in space group P-42_1m."], "on_the_method": {"known_error": "Only two deep acceptors' levels were checked, which were 0.06 and 0.13 eV deeper than measured."}}, "run_times": {"this_property": ["Our DFT code, r²SCAN single point (16 atoms, 24 k-points): 23 s on 4 vCPUs (AMD EPYC).", "Our DFT code, HSE06 single point with band energies (16 atoms, 24 k-points, bands at 2 k-points): 3.6 min on 16 vCPUs (AMD EPYC).", "Our DFT code, r²SCAN single point with band energies (16 atoms, 64 k-points, bands at 4 k-points): 29 s on 4 vCPUs (AMD EPYC).", "Our DFT code, r²SCAN DFPT Γ-point phonons, permittivity and Born charges with their ground state (16 atoms, 48 k-points, 960-point k-mesh for the field's response in a reduced basis): 4.7 min on one H100 GPU.", "pydefect, finite-size charge corrections, 30 runs: 1 to 4 s each on 4 vCPUs (AMD EPYC), summing to 70 s.", "Its runs, timed or not, include those on the perfect crystal, and the semilocal search for the defect's structures."]}}